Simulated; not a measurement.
{"film": "amorphous In–Ga–Zn oxide (In:Ga:Zn = 1:3:2)", "defect": "one added H", "method": "Plane-wave PAW DFT in VASP 6.6.1, with the potentials In_d, Ga_d_GW, Zn, O and H, at 450 eV, in a periodic amorphous cell of about 72 metal atoms, made self-consistent at the one k-point (¼, ¼, ¼). Each run begins with a rough one in PBEsol, which in a charged cell gives a BRMIX warning, as it starts from neutral atoms. Every run is a single point at a structure that r²SCAN relaxed in our DFT code, in a cell that a learned potential had quenched. A defect's structure is a minimum from a search about one site. It needn't be the lowest there, nor its charge the stable one. The cell has one defect for about 100 O, and a uniform background cancels any charge. Its O are matched to the perfect film's by the least movement, which also names any vacant site, and a distance from the defect is from the nearest of that site and its H. r²SCAN and LAK are meta-GGAs, and HSE06 is a screened hybrid. A shift is a core electron's binding energy, as XPS sees it, less its element's mean in the perfect cell. An initial-state shift has no hole, and is that of the depth of r²SCAN's 1s level, for the metals too. A shift with the hole comes from the cost in total energy of taking an electron from one atom's O 1s, In 3d, Ga 2p or Zn 2p shell and out of the cell, while the valence electrons relax, without spin, and the atoms and the other core electrons are held. That cost less the 1s level's depth is set against its mean over eight O, or two atoms of that metal, drawn at random from the perfect cell, and the difference is added to the initial-state shift. A defect's cell is aligned with the perfect one on the levels of the half of the atoms that lie furthest from the defect. The atoms described are any hydroxyl's O, the nearest metal to any H on metal and, where electrons are trapped, the nearby metal or pair of metals whose spheres gain most s electrons in r²SCAN. Beside an H, those must also match the metals that hold the electrons in our DFT code. If that leaves no O or no metal, the most changed one is added, which is that within 4 Å whose 1s level the defect moves most, up or down. In, Ga and Zn count as bonded to O within 2.65, 2.35 and 2.5 Å, and to H within 2.45, 2.2 and 2.25, and H to O within 1.3.", "film's_making": "The film is modelled by 8 cubic, periodic and stoichiometric cells of 168 atoms, with no surface and no hydrogen of their own. A learned potential cooled each from a melt, at 10 K/ps from 1,900 to 700 K, at no pressure. r²SCAN relaxed the cells to zero pressure, though a cube keeps a shear stress of about 1 GPa, and aged them: it put a vacancy (neutral, and +2) or a proton at each O, or a hydride beside each metal atom, relaxed, undid that and relaxed again, and kept any form that was over 0.04 eV lower with no O–O or metal–metal bond. A wider search can still find lower ones. A sputtered or ALD film isn't made so, and its structure may differ.", "known_errors": "An initial-state shift can have the wrong sign beside a defect: in our first 450 or so defects, r²SCAN's hole added 0.4 to 1.0 eV at a hydroxyl, and took 0.3 to 1.0 eV from a metal with trapped electrons, 0.2 ± 0.1 from a hydride's metal and 0.1 ± 0.2 from an O beside a vacancy. Beside a charged defect that was alone, with no free carriers, the shifts would be roughly 0.2 eV higher for each positive charge and lower for each negative one, which can be 100% of them, and that isn't added. The few drawn atoms leave the zero of the shifts with a hole unsure by about 0.04 eV, or 8% of a shift of 0.5 eV. In five defects' cells, a cutoff of 600 eV or four k-points moved r²SCAN's shifts by at most 0.01 eV, or 2% of their mean size. Between gases, such shifts were within about 5% of those of PySCF with all electrons, though each metal had only two or three gases. No larger cell was tried, and no second code has repeated a film.", "lab_check": "Against hydroxyls' measured O 1s shifts in eight crystalline hydroxides and oxyhydroxides, r²SCAN's were 14% (0.16 eV) off on average, mostly too small, which passes our bar of 25%. LAK's and HSE06's were 12% off. In amorphous InGaZnO₄, ZnGa₂O₄ and ZnAl₂O₄, seven separations of O 1s from a metal's line, less the same in that metal's own oxide, were 92% (0.23 eV) off in r²SCAN, which misses that bar, though the sources themselves scatter by 0.1 to 0.3 eV. The shifts of metal–metal bonds in GaSe and InSe had the right sign and were 33% too small, but are too few for a test. No shift at a vacancy or a hydride was checked.", "series": "XPS shifts: added H atoms in amorphous In–Ga–Zn oxide (In:Ga:Zn = 1:3:2)", "cell": {"name": "cell 3, site 142", "atoms_with_no_defect": "In12 Ga36 Zn24 O96", "side_Å": 12.78, "film's_density_g/cm³": 5.48}, "charge": "+1", "hydrogen_is": "a hydroxyl", "atoms_within_4_Å_of_the_defect_or_described_below,_by_their_numbers_in_this_cell,_xyz_in_Å": "H 168: 0.00 0.00 0.00; O 125: -0.69 0.30 0.61; Ga 34: -0.15 2.13 1.23; Ga 22: -1.12 -0.83 2.19; O 161: 0.16 -2.16 1.55; O 83: 1.27 0.75 -2.24; O 153: -0.75 2.75 -0.38; In 11: -2.38 1.45 -0.73; O 104: 1.40 1.66 2.01; O 142: -1.74 0.42 -2.47; In 6: -0.25 -3.00 -1.31; O 110: 1.76 -2.79 -0.73; O 115: 0.33 -1.72 -3.01; O 89: -2.63 0.38 2.27; Zn 71: 2.15 2.32 -1.52; O 150: -2.21 -2.36 -1.35; In 8: 2.33 -2.29 1.33; Ga 31: 1.93 -0.85 -2.95; O 159: -0.53 0.16 3.73; In 9: -0.20 1.05 -3.70; Zn 70: 1.60 0.38 3.58; Ga 28: -2.57 -1.21 -2.73; O 102: -3.94 0.26 -0.10", "atoms": [{"line": "O 1s of atom 125", "is": "a hydroxyl's O", "neighbours_(and_how_many_O_each_metal_has)": "Ga at 1.99 Å (5 O), Ga at 2.00 Å (4 O), In at 2.44 Å (6 O); H at 0.970 Å", "from_the_defect_Å": 0.97, "in_the_perfect_film": "Ga at 1.86 Å (5 O), Ga at 1.87 Å (4 O), In at 2.18 Å (5 O)", "moved_from_there_Å": 0.11, "initial-state_shift_in_r²SCAN_eV": 1.52, "of_which_the_change_from_the_perfect_film_eV": 1.85, "shift_with_the_hole_eV": {"r²SCAN": 2.3, "LAK": 2.43, "HSE06": 2.35}}, {"line": "Ga 2p of atom 34", "is": "the most changed metal within 4 Å", "neighbours": "O at 1.80, 1.82, 1.86 and 2.00 Å; nearest metal Ga at 3.02 Å", "from_the_defect_Å": 2.46, "in_the_perfect_film": "O at 1.82, 1.84, 1.87 and 1.89 Å; nearest metal In at 2.89 Å", "moved_from_there_Å": 0.15, "initial-state_shift_in_r²SCAN_eV": 0.59, "of_which_the_change_from_the_perfect_film_eV": 0.68, "shift_with_the_hole_eV": {"r²SCAN": 0.59, "LAK": 0.59, "HSE06": 0.62}}], "other_atoms_within_4_Å": {"columns": "the atom (and its neighbours), its distance from the defect in Å, its initial-state shift in r²SCAN, and the change in that from the perfect film, in eV", "rows": ["Ga 22 (5 O) 2.60 0.16 0.36", "O 161 (InGa2) 2.67 -0.04 0.12", "O 83 (InGaZn) 2.68 0.06 0.12", "O 153 (InGaZn) 2.87 0.21 0.37", "In 11 (6 O, was 5 O) 2.89 0.46 0.27", "O 104 (Ga2Zn) 2.96 0.30 0.16", "O 142 (In2Ga, was In2GaZn) 3.05 -0.08 -0.05", "In 6 (5 O) 3.28 0.01 -0.07", "O 110 (In2Ga) 3.38 -0.04 -0.02", "O 115 (In2Ga) 3.48 0.01 -0.04", "O 89 (Ga3) 3.50 -0.45 0.30", "Zn 71 (4 O) 3.51 0.11 0.08", "O 150 (InGaZn) 3.51 -0.05 -0.07", "In 8 (6 O) 3.53 -0.01 -0.01", "Ga 31 (4 O) 3.62 0.16 0.00", "O 159 (Ga2Zn2) 3.77 0.29 0.17", "In 9 (5 O) 3.85 0.37 0.05", "Zn 70 (5 O) 3.94 -0.39 0.02", "Ga 28 (4 O) 3.94 -0.49 -0.09", "O 102 (InGa2) 3.95 -0.11 0.12"]}, "initial-state_shifts_in_r²SCAN_of_the_cell's_95_O_other_than_a_hydroxyl's": {"mean_change_from_the_perfect_film_of_the_11_within_4_Å_eV": 0.11, "greatest_eV": {"here": 0.94, "at_the_same_sites_in_the_perfect_film": 0.83}, "number_over_+0.8_eV": {"here": 1, "at_the_same_sites_in_the_perfect_film": 1}}, "rough_addition_to_the_shifts_beside_the_defect_if_it_were_alone,_with_no_background_or_free_carriers,_as_a_point_charge_in_the_film's_calculated_static_permittivity_eV": 0.23, "mean_seconds_for_one_hole_on_16_vCPUs,_with_the_last_two_starting_from_r²SCAN's_orbitals": {"the start in PBEsol": 246, "r²SCAN": 468, "LAK": 399, "HSE06": 2346}, "run_times": ["r²SCAN ground state, with core levels and field gradients, in VASP, 2 runs (168 to 169 atoms): 661 to 757 s each on 16 vCPUs (AMD EPYC, Intel Xeon).", "single points with a core hole in r²SCAN, then LAK, then HSE06, in VASP, 2 runs (169 atoms): 2,878 to 4,045 s each on 16 vCPUs (AMD EPYC, Intel Xeon).", "LAK ground state, with core levels and field gradients, in VASP (169 atoms): 608 s on 16 vCPUs (Intel Xeon).", "HSE06 ground state, with core levels and field gradients, in VASP (169 atoms): 3,127 s on 16 vCPUs (Intel Xeon)."]}